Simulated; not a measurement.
{"formula": "Pd3AuB", "space_group": "C2/m", "property": "electric field gradients and quadrupole couplings", "method": {"name": "r²SCAN", "program": "our DFT code", "known_error": "These runs use's own PAW data, which differ from the ground state's."}, "notes": ["The gradients are for atoms at rest. Vzz is the tensor's principal value of largest size. A coupling is the size of eQVzz/h, for the isotope's tabulated quadrupole moment Q (Stone, IAEA, INDC(NDS)-0833, 2021). A site's number counts its element's sites in the structure's order.", "Spin–orbit coupling is left out, which can move the gradients at and beside Au. In our tests it moved some heavy elements' by next to nothing, and Bi's in Bi₂Se₃ by over half."], "caution": "Some of these results are doubtful; see the notes after them.", "structure": {"cell": {"a": 9.714, "b": 5.654, "c": 5.466, "beta": 108.09}, "sites": [["Pd", "4i", 0.0478, 0, 0.2657], ["Pd", "8j", 0.2016, 0.2501, 0.7324], ["Au", "4i", 0.4495, 0, 0.7285], ["B", "4i", 0.168, 0, 0.9986]], "relaxed_in": "r²SCAN", "starting_structure": "a calculated one from the Open Quantum Materials Database"}, "values": {"sites": {"Pd1": {"Vzz_1e21_V_per_m2": 1.74, "asymmetry": 0.02, "isotope": "105Pd", "quadrupole_coupling_size_MHz": 27.8, "highest_NQR_line_MHz": 8.34}, "Pd2": {"Vzz_1e21_V_per_m2": 1.8, "asymmetry": 0.3, "isotope": "105Pd", "quadrupole_coupling_size_MHz": 28.8, "highest_NQR_line_MHz": 8.49}, "Au": {"Vzz_1e21_V_per_m2": 7.23, "asymmetry": 0.0, "Vzz_axis": "towards a neighbouring Au", "isotope": "197Au", "quadrupole_coupling_size_MHz": 95.6, "highest_NQR_line_MHz": 47.8}, "B": {"Vzz_1e21_V_per_m2": -0.55, "asymmetry": 0.08, "isotope": "11B", "quadrupole_coupling_size_MHz": 0.543, "highest_NQR_line_MHz": 0.272}}}, "ground_state": {"method": "r²SCAN", "program": "our DFT code", "energy_above_hull_meV_per_atom": 32, "magnetic_order": "none"}, "notes_on_the_results": {"notes": ["By Löwdin's projections in our DFT code, Au's d orbitals hold 9.75 electrons, and dxy + dx²−y² − (dxz + dyz)/2 − dz² is −0.01, with z along the axis of Vzz. These counts move charge from anions to cations, so they compare only between sites with like neighbours, and to about 0.03 electron. A positive imbalance makes Vzz more positive, but uneven p orbitals, which aren't counted, often outweigh it.", "The gradient at Pd1 and Pd2 is what is left of large parts that cancel. In our repeats of gradients over 0.3 × 10²¹ V/m² that passed our other checks, our DFT code's and VASP's sizes differed by over a quarter at 3 of 36 sites of Pd.", "The gradient at Au is less sure than the known error says. Those of linear gold(I) were 11 to 38% too small, and those of square-planar gold(III) up to 1.9 mm/s off, most of all where the measured one is near zero.", "At Pd1, Pd2 and B, a coarser mesh of k-points may change the gradient by up to a quarter, or by 0.04 × 10²¹ V/m² where it is small."]}, "run_times": {"this_property": ["Our DFT code, r²SCAN single point with electric field gradients (10 atoms, 2,835 k-points): 44 s on 16 vCPUs (Intel Xeon).", "Our DFT code, r²SCAN single point with electric field gradients on a coarser k-mesh as a check (10 atoms, 1,404 k-points): 98 s on 4 vCPUs (Intel Xeon).", "Our DFT code, r²SCAN single point (10 atoms, 675 k-points): 24 s on 16 vCPUs (AMD EPYC).", "Together these used 25 vCPU-minutes."]}}